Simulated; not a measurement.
{"formula": "Ba2NiSb2", "space_group": "C2/m", "property": "band gap", "method": {"name": "HSE06, without phonons or spin–orbit coupling", "program": "dft", "known_error": "In our tests HSE06 closed several narrow gaps, of up to 0.3 eV, and an optical one of 0.75 eV. A zero can also be false where the real crystal has a lower symmetry."}, "values": {"band_gap_eV": 0.0, "band_gap_with_spin_orbit_eV": null}, "structure": {"cell": {"a": 12.616, "b": 4.414, "c": 12.167, "beta": 108.21}, "sites": [["Ba", "4i", 0.0845, 0, 0.4004], ["Ba", "4i", 0.3111, 0, 0.8673], ["Ni", "4i", 0.4265, 0, 0.1838], ["Sb", "4i", 0.0449, 0, 0.899], ["Sb", "4i", 0.3478, 0, 0.3472]], "relaxed_in": "r²SCAN+rVV10", "starting_structure": "a guess, made by putting other elements into a known structure and scaling its cell"}, "ground_state": {"method": "r²SCAN+rVV10", "program": "dft", "energy_above_hull_meV_per_atom": 89, "band_gap_eV": 0.0, "band_gap_with_spin_orbit_eV": 0.0, "magnetic_order": "none"}, "notes_on_the_results": {"notes": ["HSE06 with spin–orbit coupling wasn't run, since so plain a metal would have no gap with it either."]}, "run_times": {"this_property": ["HSE06 single point with band energies (10 atoms, 54 k-points, bands at 10 k-points): 44 s on 16 vCPUs (AMD EPYC)."]}}